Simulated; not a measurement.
{"formula": "Y3PdZn3", "space_group": "Imm2", "property": "electric field gradients and quadrupole couplings", "method": {"name": "r²SCAN", "program": "our DFT code", "known_error": "In our tests on 74 crystals, none a known magnet or with a U, 83 quadrupole couplings lay typically 10% from the measured ones, but small ones can be far off, and in four salts with nearly degenerate d orbitals Fe's Mössbauer splittings were mostly 1.6 to 3 times too large."}, "notes": ["The gradients are for atoms at rest. Vzz is the tensor's principal value of largest size. A coupling is the size of eQVzz/h, for the isotope's tabulated quadrupole moment Q (Stone, IAEA, INDC(NDS)-0833, 2021). A site's number counts its element's sites in the structure's order.", "The gradient at Pd is what is left of large parts that cancel. In our repeats of gradients over 0.3 × 10²¹ V/m² that passed our other checks, our DFT code's and VASP's sizes differed by over a quarter at 3 of 36 sites of Pd and 12 of 55 of Pt.", "The gradients are those of the magnetic state, whose order, uneven filling of the orbitals or slight distortion can give a site a gradient or an asymmetry that the structure's symmetry forbids. Where it makes a site's atoms differ, the largest is given. An NQR line leaves out the hyperfine field of that order, which would split it."], "caution": "Some of these results are doubtful; see the notes after them.", "structure": {"cell": {"a": 3.739, "b": 4.386, "c": 18.837}, "sites": [["Y", "2a", 0, 0, 0], ["Y", "2a", 0, 0, 0.3763], ["Y", "2b", 0, 0.5, 0.1803], ["Pd", "2b", 0, 0.5, 0.6187], ["Zn", "2a", 0, 0, 0.5436], ["Zn", "2a", 0, 0, 0.8241], ["Zn", "2b", 0, 0.5, 0.7529]], "relaxed_in": "r²SCAN", "starting_structure": "a calculated one from the Alexandria database"}, "values": {"sites": {"Y1": {"Vzz_1e21_V_per_m2": -3.11, "asymmetry": 0.33}, "Y2": {"Vzz_1e21_V_per_m2": -2.5, "asymmetry": 0.43}, "Y3": {"Vzz_1e21_V_per_m2": 2.84, "asymmetry": 0.29}, "Pd": {"Vzz_1e21_V_per_m2": 12.8, "asymmetry": 0.09, "isotope": "105Pd", "quadrupole_coupling_size_MHz": 204, "highest_NQR_line_MHz": 61.1}, "Zn1": {"Vzz_1e21_V_per_m2": 6.85, "asymmetry": 0.18, "Vzz_axis": "along a", "isotope": "67Zn", "quadrupole_coupling_size_MHz": 20.2, "highest_NQR_line_MHz": 6.02}, "Zn2": {"Vzz_1e21_V_per_m2": 6.51, "asymmetry": 0.5, "Vzz_axis": "along a", "isotope": "67Zn", "quadrupole_coupling_size_MHz": 19.2, "highest_NQR_line_MHz": 5.51}, "Zn3": {"Vzz_1e21_V_per_m2": 7.53, "asymmetry": 0.25, "Vzz_axis": "along a", "isotope": "67Zn", "quadrupole_coupling_size_MHz": 22.2, "highest_NQR_line_MHz": 6.58}}}, "ground_state": {"method": "r²SCAN", "program": "our DFT code", "energy_above_hull_meV_per_atom": 52, "magnetic_order": "ferromagnetic", "kind_of_order_is_decided_in_this_method": false}, "notes_on_the_results": {"notes": ["At Y1, Y2, Y3 and Pd, a coarser mesh of k-points may change the gradient by up to a quarter, or by 0.04 × 10²¹ V/m² where it is small.", "The remaining notes are on the crystal's structure and ground state.", "The magnetic order is undecided, since a rougher run with opposed spins, which are slight within the atomic spheres, ended near or below parallel spins and wasn't followed up. DFT often gives a metal weak moments that the real one lacks, so this one's may not be real."]}, "run_times": {"this_property": ["Our DFT code, r²SCAN single point with electric field gradients, 2 runs (7 atoms, spin-polarised): 93 s (1,296 k-points) and 3.1 min (3,072 k-points) on 16 vCPUs (AMD EPYC)."]}}